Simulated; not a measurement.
{"formula": "NbPd5Pt6", "space_group": "Immm", "property": "relaxed structure and formation energy", "method": {"name": "r²SCAN", "program": "dft", "known_error": "On alloys and other crystals with few anions or none in our tests, it missed measured formation enthalpies by 0.05 eV per atom and volumes by 1.5% on average. Its competing phases and elements may have used any of our builds. Put on one zero, their energies agreed within 0.13 meV per atom in nine of ten, but about one magnetic run in fifty ended in another state."}, "notes": ["A learned potential took the relaxation's first steps, and DFT finished it. No distortion of lower symmetry was looked for, except any that an order of spins or orbitals brings, so the crystal may be unstable against one.", "The values with spin–orbit coupling rest on a further run, with no atom moved. All the others leave it out.", "The hull is built from a list of measured and predicted phases of these elements, in the same method. Most of those were relaxed by a learned potential and then loosely by DFT, which in a few left the potential's cell as it was.", "In our tests the cohesive energies of 22 transition metals missed by 0.4 eV per atom on average, and a compound carries its elements' errors in proportion.", "The states at the Fermi level are averaged over about 0.1 eV.", "A label such as Pd1 counts that element's sites, in the structure's order.", "The formation energy is relative to bcc Nb, fcc Pd (ferromagnetic in r²SCAN, unlike the real metal; the moments lower that metal by about 10 meV per Pd atom) and fcc Pt.", "Our list of phases has no other structure of this formula, so none was compared."], "values": {"formation_energy_eV_per_atom": -0.3, "energy_above_hull_meV_per_atom": 0, "cohesive_energy_eV_per_atom": 5.38, "band_gap_eV": 0.0, "states_at_fermi_level_per_eV_per_atom": 1.11, "unenhanced_sommerfeld_coefficient_mJ_per_K2_per_mol_of_atoms": 2.63, "density_g_per_cm3": 16.33, "volume_Å3_per_atom": 15.22, "magnetic_order": "none", "formation_energy_with_spin_orbit_eV_per_atom": -0.292, "band_gap_with_spin_orbit_eV": 0.0, "states_at_fermi_level_with_spin_orbit_per_eV_per_atom": 1.13, "dimensions_of_bonding": 3, "is_polar": false, "nearest_neighbours_Å": {"Pd–Pt": 2.74, "Nb–Pt": 2.75, "Pd–Pd": 2.75, "Pt–Pt": 2.76}, "neighbours": {"Nb": "8 Pt (4 at 2.75 and 4 at 2.76 Å) and 4 Pd at 2.76 Å [cuboctahedron]", "Pd1": "4 Pd at 2.75 Å and 8 Pt (4 at 2.80 and 4 at 2.83 Å) [cuboctahedron]", "Pd2": "4 Pd (2 at 2.75 and 2 at 2.80 Å) and 8 Pt (2 at 2.80 and 6 at 2.81 Å) [cuboctahedron]", "Pd3": "8 Pt (2 at 2.74, 4 at 2.77 and 2 at 2.83 Å), 2 Nb at 2.76 Å and 2 Pd at 2.80 Å [cuboctahedron]", "Pt1": "6 Pd (2 at 2.74, 2 at 2.81 and 2 at 2.83 Å), 2 Nb at 2.75 Å and 4 Pt at 2.76 Å [cuboctahedron]", "Pt2": "4 Pt (2 at 2.76 and 2 at 2.79 Å), 1 Nb at 2.76 Å and 7 Pd at 2.77 to 2.83 Å [cuboctahedron]"}, "shortest_distances_of_other_pairs_Å": {"Nb–Nb": 3.91}, "lowest_mixture_of_other_formulas": [{"formula": "NbPd4Pt4", "space_group": "I4/mmm", "share_of_atoms": 0.445, "formation_energy_eV_per_atom": -0.375, "structure_is_from": "Alexandria"}, {"formula": "NbPt8", "space_group": "I4/mmm", "share_of_atoms": 0.305, "formation_energy_eV_per_atom": -0.415, "structure_is_by_analogy": true}, {"formula": "Pd7Pt", "space_group": "Fm-3m", "share_of_atoms": 0.25, "formation_energy_eV_per_atom": -0.015, "structure_is_from": "Alexandria"}], "energy_above_that_mixture_meV_per_atom": -3}, "structure": {"cell": {"a": 3.911, "b": 7.937, "c": 11.765}, "sites": [["Nb", "2a", 0, 0, 0], ["Pd", "2d", 0.5, 0, 0.5], ["Pd", "4i", 0, 0, 0.3358], ["Pd", "4j", 0.5, 0, 0.1656], ["Pt", "4h", 0, 0.2569, 0.5], ["Pt", "8l", 0, 0.2466, 0.1656]], "relaxed_in": "r²SCAN", "before_relaxation": {"source": "a calculated one from the Alexandria database", "space_group": "Immm", "cell": {"a": 3.952, "b": 7.998, "c": 11.855}, "sites": [["Nb", "2a", 0, 0, 0], ["Pd", "2d", 0.5, 0, 0.5], ["Pd", "4i", 0, 0, 0.3356], ["Pd", "4j", 0.5, 0, 0.1655], ["Pt", "4h", 0, 0.2563, 0.5], ["Pt", "8l", 0, 0.2468, 0.1656]]}}, "notes_on_the_results": {"notes": ["The relaxed crystal is itself among the listed phases, one from Alexandria.", "No lower state came from starting with parallel or opposed spins."]}, "run_times": {"relaxation_and_ground_state": ["The learned potential PET-MAD, first guess at the structure, which DFT may not use (12 atoms): 11 s on 4 vCPUs (Intel Xeon).", "r²SCAN single point, 19 runs (12 atoms): from 10 s (48 k-points, spin-polarised) to 47 s (189 k-points, spin-polarised, light settings) on 4 vCPUs, summing to 8.8 min.", "r²SCAN single point, 3 runs: from 9 s (12 atoms, 540 k-points) to 36 s (24 atoms, 144 k-points, spin-polarised, light settings) on 16 vCPUs (AMD EPYC), summing to 69 s.", "r²SCAN relaxation, 2 runs (12 atoms): 14 s (288 k-points, 5 steps) and 17 s (540 k-points, 4 steps) on 16 vCPUs (AMD EPYC).", "r²SCAN single point with band energies (12 atoms, 288 k-points, bands at 192 k-points): 18 s on 16 vCPUs (AMD EPYC).", "r²SCAN single point with density of states (12 atoms, 128 k-points, 1,024-point k-mesh for the density of states): 8 s on 16 vCPUs (AMD EPYC).", "r²SCAN+SOC single point with density of states (12 atoms, 128 k-points, 1,024-point k-mesh for the density of states): 26 s on 16 vCPUs (AMD EPYC).", "Together these used 76 vCPU-minutes."]}}